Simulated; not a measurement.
{"formula": "ZnCrO(PO4)", "space_group": "C2/c", "property": "magnetic ordering temperature, exchange couplings and magnons", "method": {"name": "r²SCAN+U (U = 1 eV on Cr) fit to collinear orders' energies, with a classical Monte Carlo", "program": "The DFT code and UppASD 6.0.2", "known_error": "On oxides and fluorides with a U it was mostly too low, and came within a quarter of the measured ordering temperature for 7 of 9 in our first test but only 1 of 11 in a second, where it gave 0.1 to 2 times the measured one, and it was far too high for a ferromagnetic iodide."}, "notes": ["The couplings are from the energies of collinear orders, with the relaxed crystal held. 16 runs were made, in cells of up to 32 atoms. The k-meshes have 30 to 63 points.", "The magnons are from linear spin-wave theory without anisotropy.", "The Curie–Weiss temperature is much rougher than an ordering temperature, and can have the wrong sign where couplings compete.", "A coupling's neighbours are the number of such pairs that an atom of its first site has, on average.", "With the same couplings, quantum spins S would have mean-field and Curie–Weiss temperatures (S + 1)/S times as large as these classical ones.", "With a U the couplings and magnons may still be too strong. Classical spins order too low, which can hide that in the temperature.", "The remaining notes are on the crystal's structure and ground state.", "In our tests on oxides, the gap in r²SCAN with a U missed measured ones by 0.5 eV on average, and was about as often too wide as too narrow.", "r²SCAN+U can choose the wrong magnetic order, or give one to a crystal that really has none."], "values": {"neel_temperature_K": 31, "mean_field_temperature_K": 78, "curie_weiss_temperature_K": -77, "model_keeps_the_order": true, "magnon_bandwidth_meV": 14, "fastest_magnon_speed_km_per_s": 7.1, "slowest_magnon_speed_km_per_s": 2.1, "mean_spins_with_what_they_induce_μB": {"Cr": 3.0}, "chief_couplings": [{"pair": "Cr–Cr", "distance_Å": 3.56, "neighbours": 2, "spins": "opposed", "J_meV": -9.0}, {"pair": "Cr–Cr", "distance_Å": 5.37, "neighbours": 2, "spins": "opposed", "J_meV": -0.5}, {"pair": "Cr–Cr", "distance_Å": 5.37, "neighbours": 2, "spins": "opposed", "J_meV": -0.22}, {"pair": "Cr–Cr", "distance_Å": 5.42, "neighbours": 4, "spins": "parallel", "J_meV": -0.04}, {"pair": "Cr–Cr", "distance_Å": 6.36, "neighbours": 2, "spins": "opposed", "J_meV": -0.25}, {"pair": "Cr–Cr", "distance_Å": 7.12, "neighbours": 2, "spins": "parallel", "J_meV": 0.1}]}, "structure": {"cell": {"a": 7.211, "b": 7.954, "c": 7.12, "beta": 118.22}, "sites": [["Zn", "4e", 0, 0.3135, 0.25], ["Cr", "4a", 0, 0, 0], ["P", "4e", 0, 0.6479, 0.25], ["O", "4e", 0, 0.0842, 0.25], ["O", "8f", 0.0272, 0.2445, 0.5864], ["O", "8f", 0.1836, 0.4806, 0.8592]], "relaxed_in": "r²SCAN+U (U = 1 eV on Cr)", "starting_structure": "a calculated one from the Materials Project"}, "ground_state": {"method": "r²SCAN+U", "program": "dft", "energy_above_hull_meV_per_atom": 54, "magnetic_order": "antiferromagnetic"}, "notes_on_the_results": {"notes": ["They are fitted to E = −Σ J e·e over pairs of unit vectors, so a positive J favours parallel spins. There are 7 couplings, out to 7.2 Å, which take in those of longer bonds. Of the couplings, 1 is too small to tell from none, and taken as none. The fit misses the energies by 0.02 meV per spin, where those energies span 20 meV per spin.", "All of one atom's couplings add up to: Cr +20.1 meV. In such a sum each counts as positive where it favours this order. In the model, parallel spins lie 20 meV per spin above this order, with the structure held.", "In the model this order is stable against every small turn, so no spiral, canting or other order lies lower.", "The remaining notes are on the crystal's structure and ground state.", "The crystal's relaxation began in space group Cc with 16 atoms in the primitive cell, and ended within 0.03 Å of the higher symmetry of space group C2/c."]}, "run_times": {"this_property": ["r²SCAN+U single point, 15 runs (spin-polarised): from 11 s (16 atoms, 63 k-points) to 26 s (32 atoms, 30 k-points) on 16 vCPUs (AMD EPYC), summing to 4.6 min.", "r²SCAN+U single point (16 atoms, 63 k-points, spin-polarised): 24 s on 4 vCPUs (AMD EPYC).", "UppASD, classical Heisenberg Monte Carlo temperature scan with the model's ground state and spin waves (4 spins and 28 couplings per cell, supercells of some thousands of spins): 23 s on 16 vCPUs (AMD EPYC).", "Together these used 81 vCPU-minutes."]}}